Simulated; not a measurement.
{"subject": "InAlP₂ with Si on 12.5% of the Al sites (1.4×10²¹ cm⁻³)", "series": ["Dopants on 12.5% of the Al sites of InAlP₂ (1.4×10²¹ cm⁻³)", "Si on Al in InAlP₂"], "host": {"name": "InAlP₂", "space_group": "P-4m2", "conventional_vectors_ang": {"a": [0.0, -4.016, 0.0], "b": [4.016, 0.0, 0.0], "c": [0.0, 0.0, 5.694]}, "about": "Its lattice was relaxed beforehand in our DFT code, with r²SCAN. It's an ordered model of an alloy whose real crystals are usually disordered.", "conduction_edge_at": "M", "valence_edge_at": "Γ"}, "cell": {"about": "One neutral dopant in a periodic cell with the undoped lattice, so the dopants form an ordered array, all of them substitutional, with no pairs, clusters or compensating defects. It doesn't show whether so much can be dissolved, or how much of it would be active in a real sample. In particular, one neutral dopant can't form a negative DX centre by taking another's electron.", "formula": "In8Al7P16Si", "nearest_dopants_apart_ang": 9.8, "vectors_ang": [[0.0, 8.033, 5.694], [8.033, 0.0, -5.694], [0.0, 8.033, -5.694]]}, "structure": {"method": "r²SCAN in VASP 6.6.1 (our patched build), on a k-mesh of 3×3×3, through Γ, with our own optimiser. PBEsol first relaxed 6 starts with no symmetry in a cell of 64 atoms: the dopant on its site, with its neighbours moved out or in, with a bond broken in either of two ways, and shaken. r²SCAN then relaxed the lowest few there, each with the symmetry that it nearly had, and the best once more with no symmetry and a bond stretched. The lowest, and up to three others that might be lower at this concentration, were then relaxed in this cell. A form with less symmetry is taken only if it's lower by about 0.03 eV. In r²SCAN, a dopant whose valence differs from the replaced atom's began with a moment, and unless one is given lost it, or was lower without it. A hybrid's own relaxation, which wasn't run, might trap a carrier that this leaves free.", "site": "Al site, beside 4 P", "point_group": "-42m", "keeps_the_site's_symmetry": true, "dopant's_move_ang": 0.0, "bonds_ang": ["P 2.306", "P 2.306", "P 2.306", "P 2.306"], "the_replaced_atom's_bonds_ang": ["P 2.389", "P 2.389", "P 2.389", "P 2.389"], "atoms_near_the_dopant_ang": ["Si 0.000 0.000 0.000", "P -1.935 0.000 -1.254", "P 0.000 -1.935 1.254", "P 0.000 1.935 1.254", "P 1.935 0.000 -1.254", "Al 0.000 3.998 -0.024", "Al 3.998 0.000 0.024", "Al 0.000 -3.998 -0.024", "Al -3.998 0.000 0.024", "In -1.989 -2.016 -2.846", "In 2.016 1.989 2.846", "In -1.989 2.016 -2.846", "In 1.989 -2.016 -2.846", "In -2.016 -1.988 2.846", "In 1.989 2.016 -2.846", "In -2.016 1.988 2.846", "In 2.016 -1.988 2.846"]}, "lattice_strain": {"method": "r²SCAN in VASP 6.6.1 (our patched build): the doped cell's stress, less the undoped cell's and corrected for the plane waves' cutoff and the forces left on its atoms, over the host's stiffness. This is the strain that would free the cell, to first order, averaged over the dopant's orientations. It includes the free carriers' own effect. The bands below are at the undoped lattice, and the gap's further change is the undoped host's under this strain, in r²SCAN.", "known_error": "Against measured lattices, for 17 dopants in Si, Ge, diamond, GaAs, GaSb and two oxides, the median error in the strain over the dopants' density was 0.25 Å³, or 9%, with every sign right, which passed our check. In those oxides, Nb's in SrTiO₃ was 1% too large, and Sn's in In₂O₃ 37% too small. It has no layered host. ", "mean_linear_strain_percent": -0.218, "by_axis_percent": {"across c": -0.445, "along c": 0.237}, "linear_strain_over_the_dopants'_density_ang3": -1.6, "gap's_further_change_eV": -0.035}, "bands": {"method": "Each method is a self-consistent run in VASP 6.6.1 (our patched build) on the structure above, with a Gaussian smearing of 0.08 eV and no spin–orbit coupling. Our own script unfolds its orbitals by projecting them on the host's Bloch states. A doped cell's band edge is where most of the weight of the host's edge state has gone, so the dopant's own states may lie in the gap beyond it. Where the dopant splits degenerate states, an edge or valley is the mean of those that fold onto one k-point of the cell. Changes are from the same cell with no dopant, and an edge's own shift is against the mean potential at the cores of the host's atoms beyond the dopant's neighbours. A share on an atom is that of the weight within all the atoms' spheres. Carriers count as free where over half of their orbital (or 35%, if that gives a whole number of them) lies on the host's few states nearest the edge, or nearly all on its nearest dozen, and the edge itself holds some. Two filled orbitals that share one such state evenly count as one. The plane waves reach 330 eV, with the PAW files Al_GW, In_d_GW, P_GW and Si_GW. The undoped host's Fermi surface for that many carriers comes from fine k-meshes of its primitive cell, in the same method, at 0 K, and gives the rigid bands' values. The unfolded band's shift and slope at 4 pairs of k-points then give the values with the dopant, and those with the same carriers in a uniform background in its place. Those points lie away from the array's Bragg planes, on HSE06's surface for the nearest of 0.5, 1, 2 or 3 carriers in the cell. An ordered array also slows an orbital just by mixing in the host's states that it folds nearby, as a random alloy wouldn't. So the slope is divided by that which the same mixture of up to 14 of the nearest would have in the rigid bands. The Fermi level and the edges keep the array's repulsion between those states, except among nearly level ones, whose mean is taken. The optical mass is ne²/ε₀ωp², with ωp unscreened, so a measured plasma edge lies lower by about √ε∞. It has no enhancement by phonons. None of these functionals has the carriers' dynamical screening, which narrows a real doped crystal's gap, and only the hybrid has part of their exchange.", "known_error": "The masses missed our check against measured plasma energies: for 10 pairs of host and dopant, HSE06's median error was 32%, and the meta-GGAs' 19 to 34%. In HSE06, Mo in In₂O₃ got no mass, and counts as a miss. P in Ge was within 1%, Sn in In₂O₃ about 10% too light, C in GaAs 45% too heavy, and Nb in SrTiO₃ 65% too light. Two labs' masses for Al in ZnO themselves differ by a factor of 1.8. The rise of the absorption edge, or of the Fermi level over the valence edge, missed our check: for 10 donors in oxides and GaN, HSE06's was always above the measured one, by a median of 0.24 eV, or 82%, and the meta-GGAs' by 0.23 to 0.29 eV. It had the right order in 39 of the 41 pairs of one lab's samples that differ by over 0.05 eV. The gap's narrowing by carriers missed our check: for Si in β-Ga₂O₃ and Zn in GaAs, HSE06 gave only about 12% of that inferred from measurements, and the meta-GGAs about 5%. In our tests on F in ZnO and Al in Si, a cutoff of 620 eV with finer grids moved the meta-GGAs' change of gap, Fermi level and mass by at most 1%. For Al in 54 atoms of Si, a finer k-mesh moved HSE06's by 3%, 1% and under 1%. The array's shape matters. For 147 dopants in two shapes of cell, scaled to one concentration, r²SCAN's change of gap differed by a median of 0.012 eV (28% of it), and for one in ten by over 0.04 eV, or more than its own size. Between two shapes of cell, for 120 donors and acceptors in r²SCAN, the dopant's effect on the Fermi level differed by a median of 0.006 eV (2% of its depth), and for one in ten by over 0.04 eV (9%). Its effect on the mass differed by under 4% of the mass for nine in ten. ", "HSE06, a screened hybrid": {"k_mesh": "2×2×2, shifted off Γ", "spin": "It was started with a moment, and the array's moments are all parallel. An edge's level is the two spins' mean.", "outcome": "Each dopant gives 1 free electron to the host's conduction band, or 1.4×10²¹ cm⁻³.", "moment_bohr_magnetons": {"in_the_dopant's_sphere": 0.04, "in_its_neighbours'": 0.04}, "undoped_gap_eV": 2.266, "gap_change_eV": -0.064, "conduction_edge": {"shift_eV": -0.116, "weight_kept_percent": 97, "on_the_dopant_percent": 5.1, "minority_spin_over_majority_eV": 0.112}, "valence_edge": {"shift_eV": -0.052, "weight_kept_percent": 99, "on_the_dopant_percent": 0.7, "minority_spin_over_majority_eV": 0.007}, "next_valleys": [{"band": "conduction", "at": "0.21 of the way from Γ to Z", "from_the_edge_when_undoped_eV": 0.135, "change_eV": -0.054}, {"band": "conduction", "at": "R", "from_the_edge_when_undoped_eV": 0.323, "change_eV": 0.005}], "free_electrons": {"with_the_dopant": {"fermi_level_above_the_conduction_edge_eV": 0.355, "fermi_level_above_the_valence_edge_eV": 2.557, "optical_mass_in_electron_masses": 0.454, "unscreened_plasma_energy_eV": 2.03}, "undoped_in_a_uniform_background": {"gap_change_eV": -0.07, "fermi_level_above_the_conduction_edge_eV": 0.437, "optical_mass_in_electron_masses": 0.428, "unscreened_plasma_energy_eV": 2.09}, "undoped_with_rigid_bands": {"fermi_level_above_the_conduction_edge_eV": 0.415, "optical_mass_in_electron_masses": 0.436, "optical_mass_by_axis": {"across c": 0.485, "along c": 0.362}, "unscreened_plasma_energy_eV": 2.08, "states_at_the_fermi_level_per_eV_cm3": 6.9e+21}}, "band_at_the_fermi_surface": {"slope_over_the_undoped_band's": 0.96, "at_each_pair_of_k_points": [0.94, 0.94, 0.93, 1.0], "with_only_the_seven_nearest_put_down_to_the_array": 0.95, "with_the_array's_own_slowing": 0.9, "weight_kept_percent": 91, "on_the_dopant_percent": 7.5, "mostly_in_its_shell": "p", "on_the_replaced_atom_when_undoped_percent": 2.6}, "notes": ["The dopant's effect on the Fermi level's depth is uncertain, as another method's note shows."]}, "r²SCAN, a meta-GGA": {"k_mesh": "6×6×6, shifted off Γ", "spin": "It was started with a moment, and lost it.", "outcome": "Each dopant gives 1 free electron to the host's conduction band, or 1.4×10²¹ cm⁻³.", "undoped_gap_eV": 1.919, "gap_change_eV": -0.039, "conduction_edge": {"shift_eV": -0.092, "weight_kept_percent": 97, "on_the_dopant_percent": 5.4}, "valence_edge": {"shift_eV": -0.053, "weight_kept_percent": 99, "on_the_dopant_percent": 0.7}, "next_valleys": [{"band": "conduction", "at": "0.21 of the way from Γ to Z", "from_the_edge_when_undoped_eV": 0.133, "change_eV": -0.051}, {"band": "conduction", "at": "R", "from_the_edge_when_undoped_eV": 0.264, "change_eV": -0.015}], "free_electrons": {"with_the_dopant": {"fermi_level_above_the_conduction_edge_eV": 0.311, "fermi_level_above_the_valence_edge_eV": 2.192, "optical_mass_in_electron_masses": 0.469, "unscreened_plasma_energy_eV": 2.0}, "undoped_in_a_uniform_background": {"gap_change_eV": -0.021, "fermi_level_above_the_conduction_edge_eV": 0.383, "optical_mass_in_electron_masses": 0.443, "unscreened_plasma_energy_eV": 2.06}, "undoped_with_rigid_bands": {"fermi_level_above_the_conduction_edge_eV": 0.377, "optical_mass_in_electron_masses": 0.443, "optical_mass_by_axis": {"across c": 0.495, "along c": 0.366}, "unscreened_plasma_energy_eV": 2.06, "states_at_the_fermi_level_per_eV_cm3": 7.2e+21}, "rigid_bands'_change_with_spin_orbit_coupling": {"fermi_level's_depth_eV": 0.023, "optical_mass_percent": 1}}, "band_at_the_fermi_surface": {"slope_over_the_undoped_band's": 0.95, "at_each_pair_of_k_points": [0.92, 0.92, 0.91, 1.0], "with_only_the_seven_nearest_put_down_to_the_array": 0.93, "with_the_array's_own_slowing": 0.88, "weight_kept_percent": 89, "on_the_dopant_percent": 7.8, "mostly_in_its_shell": "p", "on_the_replaced_atom_when_undoped_percent": 2.5}, "notes": ["The dopant's effect on the Fermi level's depth is uncertain. Against the uniform background it's -0.07 eV by the sampled k-points, but -0.10 eV by the two cells' own k-meshes, of a depth of 0.31 eV.", "It may also have a state with a moment, as another method does. Their energies weren't compared."]}, "TASK, a meta-GGA made for band gaps": {"k_mesh": "6×6×6, shifted off Γ", "spin": "It was started with a moment, and lost it.", "outcome": "Each dopant gives 1 free electron to the host's conduction band, or 1.4×10²¹ cm⁻³.", "undoped_gap_eV": 2.309, "gap_change_eV": -0.045, "conduction_edge": {"shift_eV": -0.099, "weight_kept_percent": 99, "on_the_dopant_percent": 1.1}, "valence_edge": {"shift_eV": -0.054, "weight_kept_percent": 99, "on_the_dopant_percent": 0.6}, "next_valleys": [{"band": "conduction", "at": "0.21 of the way from Γ to Z", "from_the_edge_when_undoped_eV": 0.373, "change_eV": -0.082}, {"band": "conduction", "at": "R", "from_the_edge_when_undoped_eV": 0.367, "change_eV": -0.038}], "free_electrons": {"with_the_dopant": {"fermi_level_above_the_conduction_edge_eV": 0.428, "fermi_level_above_the_valence_edge_eV": 2.692, "optical_mass_in_electron_masses": 0.494, "unscreened_plasma_energy_eV": 1.95}, "undoped_in_a_uniform_background": {"gap_change_eV": -0.033, "fermi_level_above_the_conduction_edge_eV": 0.531, "optical_mass_in_electron_masses": 0.454, "unscreened_plasma_energy_eV": 2.03}, "undoped_with_rigid_bands": {"fermi_level_above_the_conduction_edge_eV": 0.54, "optical_mass_in_electron_masses": 0.454, "optical_mass_by_axis": {"across c": 0.503, "along c": 0.38}, "unscreened_plasma_energy_eV": 2.03, "states_at_the_fermi_level_per_eV_cm3": 6.9e+21}}, "band_at_the_fermi_surface": {"slope_over_the_undoped_band's": 0.92, "at_each_pair_of_k_points": [0.91, 0.91, 0.88, 0.96], "with_only_the_seven_nearest_put_down_to_the_array": 0.9, "with_the_array's_own_slowing": 0.86, "weight_kept_percent": 91, "on_the_dopant_percent": 8.7, "mostly_in_its_shell": "p", "on_the_replaced_atom_when_undoped_percent": 2.3}, "notes": ["The dopant's effect on the Fermi level's depth is uncertain, as another method's note shows.", "It may also have a state with a moment, as another method does. Their energies weren't compared.", "This method puts another state lowest at the conduction edge's k-point than the others do, so its edge and its change of gap are that state's."]}, "LAK, a meta-GGA made for gaps and bonding": {"k_mesh": "6×6×6, shifted off Γ", "spin": "It was started with a moment, and the array's moments are all parallel. An edge's level is the two spins' mean.", "outcome": "Each dopant gives 1 free electron to the host's conduction band, or 1.4×10²¹ cm⁻³.", "undoped_gap_eV": 2.322, "gap_change_eV": -0.038, "conduction_edge": {"shift_eV": -0.091, "weight_kept_percent": 96, "on_the_dopant_percent": 5.9, "minority_spin_over_majority_eV": 0.011}, "valence_edge": {"shift_eV": -0.053, "weight_kept_percent": 99, "on_the_dopant_percent": 0.7, "minority_spin_over_majority_eV": 0.001}, "next_valleys": [{"band": "conduction", "at": "0.21 of the way from Γ to Z", "from_the_edge_when_undoped_eV": 0.137, "change_eV": -0.066}, {"band": "conduction", "at": "R", "from_the_edge_when_undoped_eV": 0.324, "change_eV": -0.034}], "free_electrons": {"with_the_dopant": {"fermi_level_above_the_conduction_edge_eV": 0.268, "fermi_level_above_the_valence_edge_eV": 2.552, "optical_mass_in_electron_masses": 0.521, "unscreened_plasma_energy_eV": 1.9}, "undoped_in_a_uniform_background": {"gap_change_eV": 0.0, "fermi_level_above_the_conduction_edge_eV": 0.355, "optical_mass_in_electron_masses": 0.487, "unscreened_plasma_energy_eV": 1.96}, "undoped_with_rigid_bands": {"fermi_level_above_the_conduction_edge_eV": 0.358, "optical_mass_in_electron_masses": 0.486, "optical_mass_by_axis": {"across c": 0.54, "along c": 0.406}, "unscreened_plasma_energy_eV": 1.96, "states_at_the_fermi_level_per_eV_cm3": 7.4e+21}}, "band_at_the_fermi_surface": {"slope_over_the_undoped_band's": 0.93, "at_each_pair_of_k_points": [0.91, 0.91, 0.89, 1.0], "with_only_the_seven_nearest_put_down_to_the_array": 0.91, "with_the_array's_own_slowing": 0.85, "weight_kept_percent": 87, "on_the_dopant_percent": 9.2, "mostly_in_its_shell": "p", "on_the_replaced_atom_when_undoped_percent": 2.8}, "notes": ["The dopant's effect on the Fermi level's depth is uncertain. Against the uniform background it's -0.09 eV by the sampled k-points, but -0.13 eV by the two cells' own k-meshes, of a depth of 0.27 eV."]}}, "run_times": ["PBEsol relaxation of a doped cell in VASP, 6 runs (64 atoms): 207 to 402 s each on 8 vCPUs (AMD EPYC).", "r²SCAN relaxation of a doped cell in VASP, 2 runs (64 atoms): 1,075 to 3,339 s each on 32 vCPUs (Intel Xeon).", "r²SCAN relaxation of a doped cell in VASP (32 atoms): 375 s on 8 vCPUs (Intel Xeon).", "r²SCAN bands of the doped cell in VASP (32 atoms): 825 s on 16 vCPUs (AMD EPYC).", "r²SCAN relaxation of a doped cell in VASP (32 atoms): 350 s on 16 vCPUs (AMD EPYC).", "r²SCAN stress of the doped cell in VASP (32 atoms): 870 s on 16 vCPUs (AMD EPYC).", "r²SCAN stress of the undoped cell in VASP (32 atoms): 727 s on 16 vCPUs (Intel Xeon).", "r²SCAN bands of the doped cell in VASP (32 atoms): 672 s on 32 vCPUs (Intel Xeon).", "r²SCAN bands of the undoped cell in VASP (32 atoms): 463 s on 16 vCPUs (AMD EPYC).", "r²SCAN bands of the undoped cell with carriers in a uniform background in VASP (32 atoms): 638 s on 16 vCPUs (Intel Xeon).", "TASK bands of the doped cell in VASP (32 atoms): 669 s on 32 vCPUs (Intel Xeon).", "TASK bands of the undoped cell in VASP (32 atoms): 834 s on 16 vCPUs (Intel Xeon).", "TASK bands of the undoped cell with carriers in a uniform background in VASP (32 atoms): 419 s on 16 vCPUs (AMD EPYC).", "LAK bands of the doped cell in VASP (32 atoms): 855 s on 32 vCPUs (AMD EPYC).", "LAK bands of the undoped cell in VASP (32 atoms): 888 s on 16 vCPUs (Intel Xeon).", "LAK bands of the undoped cell with carriers in a uniform background in VASP (32 atoms): 705 s on 16 vCPUs (Intel Xeon).", "HSE06 bands of the doped cell in VASP (32 atoms): 2,546 s on 32 vCPUs (AMD EPYC).", "HSE06 bands of the undoped cell in VASP (32 atoms): 987 s on 32 vCPUs (AMD EPYC).", "HSE06 bands of the undoped cell with carriers in a uniform background in VASP (32 atoms): 1,443 s on 32 vCPUs (AMD EPYC)."]}